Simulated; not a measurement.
{"series": "the step Si–Si + H₂O → Si–OH + H–Si, at the O vacancy of amorphous SiO₂ in a stack of HfO₂/SiO₂ on Si₀.₇₅Ge₀.₂₅(001), by its depth at interface 1, the upper (001) face of Si₀.₇₅Ge₀.₂₅ under SiO₂", "what_changes": "its depth, and with it the local bonds and strain, which differ from site to site", "about": "These values are gathered from the members' own records, and the series may have further members that aren't given here. A pair of members is compared in the methods that have both. The methods disagree on it if two put it in opposite orders, each by more than any stated margin, and it's otherwise too close to tell if one is within that margin. Signs are counted likewise. A percentage is null where the mean size is within the margin. Agreement between methods doesn't show that they're right.", "quantities": [{"quantity": "the barrier from the start, in eV", "methods_and_checks": ["Plane-wave PAW DFT, with waves that fade out about a cutoff of 510 eV and end at 561, the one k-point (¼, ¼, ¼) and 0.01 eV of Gaussian smearing. A learned potential proposed each route, and r²SCAN and HSE06 each relaxed its ends and its elastic band, unless a member's note says otherwise. The other hybrids are single points on HSE06's path, and the other functionals on r²SCAN's. Each member has its own lowest route, so the partner atoms can differ, as well as what the series changes. A route has a start and an end. Each is this route's own local minimum, with the reactants or the products side by side, and their lowest form can lie well under it. A site alone was relaxed once from the clean stack's structure, with no search for lower forms. Against 10 measured activation energies of H₂'s reaction with dangling bonds and of the H's loss, with zero-point terms, HSE06 was 0.35 eV off on average (16% of their size). That missed our marks, but beat predicting no change between like cases. The others' mean misses were: HISS 0.36 eV (17%), r²SCAN 0.39 eV (18%). At the Si and Ge of a channel, its barriers counted from H₂ in the gas were on average 0.33 eV too low (21%), and its energies to free an H atom 0.48 eV too high (18%). Some of the measured barriers count from H₂ dissolved in the oxide, which could move that first error by 0.1 eV (6%) either way. Those are all in Si, SiGe, SiC or SiO₂, and no other material's, passivant's or step's energy was checked."], "members": [{"member": "at a depth of -0.3 Å (O99, which was bonded to two O, one Ge and one Si)", "note": "In HSE06 the molecule starts bonded to Hf140, 1.45 eV under the separated parts, so the barrier from the start includes freeing it from there.", "HSE06": 3.3, "HISS": 3.52, "r²SCAN": 3.2, "r²SCAN+rVV10": 3.21, "RPBE": 3.08}, {"member": "at a depth of 0.7 Å (O100, which was bonded to four O)", "HSE06": 0.67, "HISS": 0.82, "r²SCAN": 0.69, "r²SCAN+rVV10": 0.68, "RPBE": 0.54}, {"member": "at a depth of 1.2 Å (O107, which was bonded to four O)", "note": "In HSE06 and r²SCAN an atom over 5 Å away moves by over 0.4 Å between the ends, so the energies may include a change in the stack itself. The two paths differ in whether Hf239–O286 changes, so some of the functionals' spread may come from that.", "HSE06": 0.57, "HISS": 0.48, "r²SCAN": 0.62, "r²SCAN+rVV10": 0.62, "RPBE": 1.04}], "agreement": {"margin": 0.05, "all methods": {"on_each_member's_sign": {"agree": 3, "disagree": 0}, "on_each_pair's_order": {"agree": 2, "disagree": 1}}, "HISS against HSE06": {"on_each_member's_sign": {"agree": 3, "disagree": 0}, "on_each_pair's_order": {"agree": 3, "disagree": 0}, "mean_difference": 0.0933, "mean_absolute_difference_as_percent_of_the_mean_size": 10.1, "mean_absolute_difference_in_changes_between_members_as_percent_of_their_mean_size": 11.4}, "r²SCAN against HSE06": {"on_each_member's_sign": {"agree": 3, "disagree": 0}, "on_each_pair's_order": {"agree": 3, "disagree": 0}, "mean_difference": -0.01, "mean_absolute_difference_as_percent_of_the_mean_size": 3.7, "mean_absolute_difference_in_changes_between_members_as_percent_of_their_mean_size": 5.5}, "r²SCAN+rVV10 against HSE06": {"on_each_member's_sign": {"agree": 3, "disagree": 0}, "on_each_pair's_order": {"agree": 3, "disagree": 0}, "mean_difference": -0.01, "mean_absolute_difference_as_percent_of_the_mean_size": 3.3, "mean_absolute_difference_in_changes_between_members_as_percent_of_their_mean_size": 5.1}, "RPBE against HSE06": {"on_each_member's_sign": {"agree": 3, "disagree": 0}, "on_each_pair's_order": {"agree": 2, "disagree": 1}, "mean_difference": 0.04, "mean_absolute_difference_as_percent_of_the_mean_size": 18.1, "mean_absolute_difference_in_changes_between_members_as_percent_of_their_mean_size": 25.3}}}, {"quantity": "the reverse barrier, in eV", "methods_and_checks": ["Plane-wave PAW DFT, with waves that fade out about a cutoff of 510 eV and end at 561, the one k-point (¼, ¼, ¼) and 0.01 eV of Gaussian smearing. A learned potential proposed each route, and r²SCAN and HSE06 each relaxed its ends and its elastic band, unless a member's note says otherwise. The other hybrids are single points on HSE06's path, and the other functionals on r²SCAN's. Each member has its own lowest route, so the partner atoms can differ, as well as what the series changes. A route has a start and an end. Each is this route's own local minimum, with the reactants or the products side by side, and their lowest form can lie well under it. A site alone was relaxed once from the clean stack's structure, with no search for lower forms. Against 10 measured activation energies of H₂'s reaction with dangling bonds and of the H's loss, with zero-point terms, HSE06 was 0.35 eV off on average (16% of their size). That missed our marks, but beat predicting no change between like cases. The others' mean misses were: HISS 0.36 eV (17%), r²SCAN 0.39 eV (18%). At the Si and Ge of a channel, its barriers counted from H₂ in the gas were on average 0.33 eV too low (21%), and its energies to free an H atom 0.48 eV too high (18%). Some of the measured barriers count from H₂ dissolved in the oxide, which could move that first error by 0.1 eV (6%) either way. Those are all in Si, SiGe, SiC or SiO₂, and no other material's, passivant's or step's energy was checked."], "members": [{"member": "at a depth of -0.3 Å (O99, which was bonded to two O, one Ge and one Si)", "note": "In HSE06 the molecule starts bonded to Hf140, 1.45 eV under the separated parts, so the barrier from the start includes freeing it from there.", "HSE06": 1.69, "HISS": 1.91, "r²SCAN": 1.67, "r²SCAN+rVV10": 1.65, "RPBE": 1.46}, {"member": "at a depth of 0.7 Å (O100, which was bonded to four O)", "HSE06": 2.14, "HISS": 2.42, "r²SCAN": 2.17, "r²SCAN+rVV10": 2.14, "RPBE": 1.92}, {"member": "at a depth of 1.2 Å (O107, which was bonded to four O)", "note": "In HSE06 and r²SCAN an atom over 5 Å away moves by over 0.4 Å between the ends, so the energies may include a change in the stack itself. The two paths differ in whether Hf239–O286 changes, so some of the functionals' spread may come from that.", "HSE06": 2.63, "HISS": 2.98, "r²SCAN": 2.61, "r²SCAN+rVV10": 2.53, "RPBE": 2.24}], "agreement": {"margin": 0.05, "all methods": {"on_each_member's_sign": {"agree": 3, "disagree": 0}, "on_each_pair's_order": {"agree": 3, "disagree": 0}}, "HISS against HSE06": {"on_each_member's_sign": {"agree": 3, "disagree": 0}, "on_each_pair's_order": {"agree": 3, "disagree": 0}, "mean_difference": 0.283, "mean_absolute_difference_as_percent_of_the_mean_size": 13.2, "mean_absolute_difference_in_changes_between_members_as_percent_of_their_mean_size": 13.8}, "r²SCAN against HSE06": {"on_each_member's_sign": {"agree": 3, "disagree": 0}, "on_each_pair's_order": {"agree": 3, "disagree": 0}, "mean_difference": -0.00333, "mean_absolute_difference_as_percent_of_the_mean_size": 1.1, "mean_absolute_difference_in_changes_between_members_as_percent_of_their_mean_size": 5.3}, "r²SCAN+rVV10 against HSE06": {"on_each_member's_sign": {"agree": 3, "disagree": 0}, "on_each_pair's_order": {"agree": 3, "disagree": 0}, "mean_difference": -0.0467, "mean_absolute_difference_as_percent_of_the_mean_size": 2.2, "mean_absolute_difference_in_changes_between_members_as_percent_of_their_mean_size": 10.6}, "RPBE against HSE06": {"on_each_member's_sign": {"agree": 3, "disagree": 0}, "on_each_pair's_order": {"agree": 3, "disagree": 0}, "mean_difference": -0.28, "mean_absolute_difference_as_percent_of_the_mean_size": 13.0, "mean_absolute_difference_in_changes_between_members_as_percent_of_their_mean_size": 18.1}}}, {"quantity": "the reaction energy, in eV", "methods_and_checks": ["Plane-wave PAW DFT, with waves that fade out about a cutoff of 510 eV and end at 561, the one k-point (¼, ¼, ¼) and 0.01 eV of Gaussian smearing. A learned potential proposed each route, and r²SCAN and HSE06 each relaxed its ends and its elastic band, unless a member's note says otherwise. The other hybrids are single points on HSE06's path, and the other functionals on r²SCAN's. Each member has its own lowest route, so the partner atoms can differ, as well as what the series changes. A route has a start and an end. Each is this route's own local minimum, with the reactants or the products side by side, and their lowest form can lie well under it. A site alone was relaxed once from the clean stack's structure, with no search for lower forms. Against 10 measured activation energies of H₂'s reaction with dangling bonds and of the H's loss, with zero-point terms, HSE06 was 0.35 eV off on average (16% of their size). That missed our marks, but beat predicting no change between like cases. The others' mean misses were: HISS 0.36 eV (17%), r²SCAN 0.39 eV (18%). At the Si and Ge of a channel, its barriers counted from H₂ in the gas were on average 0.33 eV too low (21%), and its energies to free an H atom 0.48 eV too high (18%). Some of the measured barriers count from H₂ dissolved in the oxide, which could move that first error by 0.1 eV (6%) either way. Those are all in Si, SiGe, SiC or SiO₂, and no other material's, passivant's or step's energy was checked."], "members": [{"member": "at a depth of -0.3 Å (O99, which was bonded to two O, one Ge and one Si)", "note": "In HSE06 the molecule starts bonded to Hf140, 1.45 eV under the separated parts, so the barrier from the start includes freeing it from there.", "HSE06": 1.61, "HISS": 1.61, "r²SCAN": 1.53, "r²SCAN+rVV10": 1.56, "RPBE": 1.62}, {"member": "at a depth of 0.7 Å (O100, which was bonded to four O)", "HSE06": -1.47, "HISS": -1.59, "r²SCAN": -1.49, "r²SCAN+rVV10": -1.46, "RPBE": -1.38}, {"member": "at a depth of 1.2 Å (O107, which was bonded to four O)", "note": "In HSE06 and r²SCAN an atom over 5 Å away moves by over 0.4 Å between the ends, so the energies may include a change in the stack itself. The two paths differ in whether Hf239–O286 changes, so some of the functionals' spread may come from that.", "HSE06": -2.06, "HISS": -2.51, "r²SCAN": -1.99, "r²SCAN+rVV10": -1.91, "RPBE": -1.2}], "agreement": {"margin": 0.05, "all methods": {"on_each_member's_sign": {"agree": 3, "disagree": 0}, "on_each_pair's_order": {"agree": 2, "disagree": 1}}, "HISS against HSE06": {"on_each_member's_sign": {"agree": 3, "disagree": 0}, "on_each_pair's_order": {"agree": 3, "disagree": 0}, "mean_difference": -0.19, "mean_absolute_difference_as_percent_of_the_mean_size": 11.1, "mean_absolute_difference_in_changes_between_members_as_percent_of_their_mean_size": 12.3}, "r²SCAN against HSE06": {"on_each_member's_sign": {"agree": 3, "disagree": 0}, "on_each_pair's_order": {"agree": 3, "disagree": 0}, "mean_difference": -0.01, "mean_absolute_difference_as_percent_of_the_mean_size": 3.3, "mean_absolute_difference_in_changes_between_members_as_percent_of_their_mean_size": 4.1}, "r²SCAN+rVV10 against HSE06": {"on_each_member's_sign": {"agree": 3, "disagree": 0}, "on_each_pair's_order": {"agree": 3, "disagree": 0}, "mean_difference": 0.0367, "mean_absolute_difference_as_percent_of_the_mean_size": 4.1, "mean_absolute_difference_in_changes_between_members_as_percent_of_their_mean_size": 5.4}, "RPBE against HSE06": {"on_each_member's_sign": {"agree": 3, "disagree": 0}, "on_each_pair's_order": {"agree": 2, "disagree": 1}, "mean_difference": 0.32, "mean_absolute_difference_as_percent_of_the_mean_size": 18.7, "mean_absolute_difference_in_changes_between_members_as_percent_of_their_mean_size": 23.2}}}, {"quantity": "the top's height over the separated reactants, with the site neutral, any molecule in the gas and any carrier at the band edge of Si₀.₇₅Ge₀.₂₅, in eV", "methods_and_checks": ["Plane-wave PAW DFT, with waves that fade out about a cutoff of 510 eV and end at 561, the one k-point (¼, ¼, ¼) and 0.01 eV of Gaussian smearing. A learned potential proposed each route, and r²SCAN and HSE06 each relaxed its ends and its elastic band, unless a member's note says otherwise. The other hybrids are single points on HSE06's path, and the other functionals on r²SCAN's. Each member has its own lowest route, so the partner atoms can differ, as well as what the series changes. A route has a start and an end. Each is this route's own local minimum, with the reactants or the products side by side, and their lowest form can lie well under it. A site alone was relaxed once from the clean stack's structure, with no search for lower forms. Against 10 measured activation energies of H₂'s reaction with dangling bonds and of the H's loss, with zero-point terms, HSE06 was 0.35 eV off on average (16% of their size). That missed our marks, but beat predicting no change between like cases. The others' mean misses were: HISS 0.36 eV (17%), r²SCAN 0.39 eV (18%). At the Si and Ge of a channel, its barriers counted from H₂ in the gas were on average 0.33 eV too low (21%), and its energies to free an H atom 0.48 eV too high (18%). Some of the measured barriers count from H₂ dissolved in the oxide, which could move that first error by 0.1 eV (6%) either way. Those are all in Si, SiGe, SiC or SiO₂, and no other material's, passivant's or step's energy was checked."], "members": [{"member": "at a depth of -0.3 Å (O99, which was bonded to two O, one Ge and one Si)", "note": "In HSE06 the molecule starts bonded to Hf140, 1.45 eV under the separated parts, so the barrier from the start includes freeing it from there.", "HSE06": 1.85, "HISS": 1.95, "r²SCAN": 1.56, "r²SCAN+rVV10": 1.37, "RPBE": 2.13}, {"member": "at a depth of 0.7 Å (O100, which was bonded to four O)", "HSE06": 0.71, "HISS": 0.8, "r²SCAN": 0.52, "r²SCAN+rVV10": 0.31, "RPBE": 1.0}, {"member": "at a depth of 1.2 Å (O107, which was bonded to four O)", "note": "In HSE06 and r²SCAN an atom over 5 Å away moves by over 0.4 Å between the ends, so the energies may include a change in the stack itself. The two paths differ in whether Hf239–O286 changes, so some of the functionals' spread may come from that.", "HSE06": 0.5, "HISS": 0.37, "r²SCAN": 0.36, "r²SCAN+rVV10": 0.16, "RPBE": 1.3}], "agreement": {"margin": 0.05, "all methods": {"on_each_member's_sign": {"agree": 3, "disagree": 0}, "on_each_pair's_order": {"agree": 2, "disagree": 1}}, "HISS against HSE06": {"on_each_member's_sign": {"agree": 3, "disagree": 0}, "on_each_pair's_order": {"agree": 3, "disagree": 0}, "mean_difference": 0.02, "mean_absolute_difference_as_percent_of_the_mean_size": 10.5, "mean_absolute_difference_in_changes_between_members_as_percent_of_their_mean_size": 17.0}, "r²SCAN against HSE06": {"on_each_member's_sign": {"agree": 3, "disagree": 0}, "on_each_pair's_order": {"agree": 3, "disagree": 0}, "mean_difference": -0.207, "mean_absolute_difference_as_percent_of_the_mean_size": 20.3, "mean_absolute_difference_in_changes_between_members_as_percent_of_their_mean_size": 11.1}, "r²SCAN+rVV10 against HSE06": {"on_each_member's_sign": {"agree": 3, "disagree": 0}, "on_each_pair's_order": {"agree": 3, "disagree": 0}, "mean_difference": -0.407, "mean_absolute_difference_as_percent_of_the_mean_size": 39.9, "mean_absolute_difference_in_changes_between_members_as_percent_of_their_mean_size": 10.4}, "RPBE against HSE06": {"on_each_member's_sign": {"agree": 3, "disagree": 0}, "on_each_pair's_order": {"agree": 2, "disagree": 1}, "mean_difference": 0.457, "mean_absolute_difference_as_percent_of_the_mean_size": 44.8, "mean_absolute_difference_in_changes_between_members_as_percent_of_their_mean_size": 38.5}}}]}